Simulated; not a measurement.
{"formula": "BaO", "space_group": "P6_3/mmc", "property": "point defect", "of": {"defect": "Sr on Ba's site"}, "method": {"name": "r²SCAN supercell at one k-point, searched from several starting structures in PBEsol, corrected for its size, and set against HSE06's band edges", "program": "VASP 6.6.1, with our DFT code for the band edges and the permittivity, and pydefect 0.10.1 for the correction", "known_error": "This sort of defect wasn't checked systematically, but donors' levels deeper than 0.1 eV were 0.4 eV from measured ones on average, and anion vacancies' 0.6 eV, and localised holes were up to 0.8 eV too deep; formation energies were 0.5 eV off for Schottky and Frenkel pairs, nearly all in halides, and a like calculation of neutral oxygen vacancies was 0.8 eV off."}, "notes": ["Charges from +2 to −2 were calculated, in a supercell of 48 atoms whose images lie 10.1 Å apart. There, at one mean-value k-point, away from Γ, VASP relaxed 14 defect structures with PBEsol, and then, with r²SCAN, the best at each charge that the defect held. A relaxation stops, often at its first step in the second functional, once it is predicted to gain under 4 meV more in the first or 8 meV in the second, and that gain is counted. One that runs out of steps may have up to 50 meV left. The size correction (after Kumagai and Oba) uses a static permittivity of 16 to 38 by axis.", "The remaining notes are on the crystal's structure and ground state.", "A real form can lie above another if it is made at high pressure or temperature. DFT can also misrank two forms, as r²SCAN puts rutile above anatase, and hcp Co above bcc.", "The gap in r²SCAN is typically 20 to 30% too narrow, by our tests."], "caution": "Some of these results are doubtful; see the notes after them.", "structure": {"cell": {"a": 3.787, "c": 6.616}, "sites": [["Ba", "2c", "1/3", "2/3", 0.25], ["O", "2a", 0, 0, 0]], "relaxed_in": "r²SCAN", "starting_structure": "a calculated one from the Materials Project"}, "values": {"host_band_gap_eV": 3.81, "stable_charges": [2, 1, 0], "transition_levels": [{"charges": "+2/+1", "above_valence_band_eV": null, "below_conduction_band_eV": null}, {"charges": "+1/0", "above_valence_band_eV": 0.38, "below_conduction_band_eV": 3.43, "kind": "hole localised at the defect"}], "formation_energy_with_fermi_level_at_valence_band_top_eV": {"+2": -0.3, "+1": -0.22, "0": 0.16}, "formation_energy_with_fermi_level_in_mid_gap_eV": 0.16, "growth_for_these_energies": {"favours_the_defect": "most", "chemical_potentials_from_elements_at_0_K_eV": {"Sr": -0.55, "Ba": -0.09}, "in_equilibrium_with": ["solid SrO from the Materials Project"]}, "unpaired_electrons": {"+2": 0, "+1": 1, "0": 0}, "capture_of_a_carrier": {"charge_before": 1, "captures": "electron", "zero_phonon_line_eV": 3.43, "relaxation_energy_eV": 0.89, "mean_phonon_energy_meV": 36, "huang_rhys_factor": 25.1, "classical_barrier_to_nonradiative_capture_eV": 1.79, "emission_peak_if_radiative_eV": 2.53, "emission_width_at_300_K_eV": 0.54}}, "ground_state": {"method": "r²SCAN", "program": "our DFT code", "energy_above_hull_meV_per_atom": 15, "magnetic_order": "none"}, "notes_on_the_results": {"notes": ["Aligned by the mean electrostatic potential, HSE06's valence-band top lies 0.70 eV below r²SCAN's, and its conduction-band bottom 0.34 eV above r²SCAN's, whose gap is 2.77 eV with the supercell's settings. Unless it is said below, a deep level stays put while those edges move, so its depth changes by that edge's shift.", "The level (+2/+1) isn't settled, since if the localised hole comes out too deep, it comes out too near the valence band. The crossing (+2/0) doesn't depend on that, and lies 0.23 eV above the valence-band top. At the level (+1/0) the hole is localised on a pair of O that were 3.22 Å apart. Its energy is taken from the orbital that it empties, in the distorted cell with that orbital filled, since r²SCAN would spread it out, and moves with the valence-band top from r²SCAN to HSE06.", "At a charge of 0, it has 6 O at 2.66 Å, where Ba had 6 O at 2.74 Å. At a charge of +2, it has 6 O at 2.46 to 2.59 Å, where Ba had 6 O at 2.74 Å, and lies 0.4 Å off the site, and 2 O atoms have moved 0.9 Å towards the defect's site. At a charge of +1 the defect has the localised hole. It is shared by two O, which close from 3.22 to 2.78 Å and hold 42% and 40% of its orbital.", "At a charge of +1 the defect can capture an electron from the conduction-band bottom, which frees 3.43 eV. The atoms then move, by 2.8 amu^½ Å in mass-weighted distance, and give 0.89 eV to phonons, so the emission peaks at 2.53 eV. Of that relaxation, 0.34 eV is the correction for the cell's size, mostly for the ions' polarisation beyond it. The motion and its forces are only those within the cell. By the forces that set off that motion, the phonons' mean energy is 36 meV, and so the Huang–Rhys factor is 25. That makes the band 0.42 eV wide at half its height in the cold, and 0.54 eV at 300 K. The two states' parabolas cross 1.8 eV up, which is the classical barrier to capture without light. Any error in HSE06's gap passes into these energies. Stiff modes rule the phonons' mean energy, so the Huang–Rhys factor is a lower bound. In our tests in GaN, this method's emission peaks were 0.15 to 0.9 eV too low.", "By this method a hole also traps itself in the perfect crystal, by 0.19 eV, so no more than the rest of its depth binds it to the defect.", "These numbers aren't settled, and are only for information. Counted from the valence-band top, the runs put the level (+2/+1) at 0.07 eV.", "O₂ is taken as no richer than at 1000 K and 1 bar, and all else is at 0 K. With the Fermi level less than 0.22 eV above the valence-band top its energy is below zero, so it would form until it had pushed the Fermi level back.", "The charge +1 is stable by only 0.15 eV, which is within this method's error, so it may not be stable at all. An electron that might trap itself beside it wasn't sought. This Sr has no valence electron left to give once the defect's charge is 0, so at +2 the further holes are on the host's atoms, some of which may have formed a new bond. Only the nearest neighbours are listed, so longer bonds may be left out. HSE06 often makes so wide a gap too narrow, by a few tenths of an eV or, in the widest, by over 2 eV, so levels may lie further from one edge or both than is given, and one just inside the true gap may be missed. The edges' error also passes into the formation energies of charged states, and of those with a shallow or localised carrier.", "The remaining notes are on the crystal's structure and ground state.", "The crystal lies 15 meV per atom above another structure of this formula, a measured one (COD 9008599) in space group Fm-3m."]}, "run_times": {"this_property": ["Our DFT code, r²SCAN single point (4 atoms, 144 k-points): 4 s on 4 vCPUs (Intel Xeon).", "Our DFT code, HSE06 single point with band energies (4 atoms, 144 k-points, bands at 1 k-point): 7 s on 16 vCPUs (AMD EPYC).", "Our DFT code, r²SCAN single point with band energies (4 atoms, 320 k-points, bands at 4 k-points): 7 s on 4 vCPUs (Intel Xeon Platinum 8259CL).", "Our DFT code, r²SCAN DFPT Γ-point phonons, permittivity and Born charges with their ground state (4 atoms, 196 k-points, 196-point k-mesh for the density and further k-points of its own for the field's response): 15 s on 4 vCPUs (Intel Xeon 6975P-C).", "pydefect, finite-size charge corrections, 16 runs: 2 to 5 s each on 4 vCPUs (AMD EPYC), summing to 39 s.", "Its runs, timed or not, include those on the perfect crystal, and any on an element, but not those behind its hull of competing phases."]}}